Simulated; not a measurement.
{"material": "amorphous Al₅₃Si₃₉B₈ oxynitride with 34% N", "nominal_atomic_percent": {"Al": 21.64, "B": 3.27, "N": 20.12, "O": 39.05, "Si": 15.93}, "how_its_cells_were_made": "The learned potential PET-MAD-S 1.6 cooled 6 melts of about 98 atoms (starting temperature 3700 to 4400 K) at 100 to 120 K/ps, with its pressure corrected to DFT's, to 45% of their starting temperature, and then to 300 K in a few ps. VASP, in r²SCAN+rVV10 without spin, then relaxed each glass's atoms and volume at 0 K. Springs kept the hot anions from pairing. So fast a quench leaves more disorder than a real glass has, and the composition may really crystallise or unmix.", "cell": "Number 4 of 6. One cell's values scatter about the glass's.", "atoms_in_the_cell": {"Al": 21, "B": 3, "N": 20, "O": 38, "Si": 16}, "structure": {"method": "A learned potential's quench, last relaxed in r²SCAN+rVV10 by our DFT code.", "cubic_cell_side_angstrom": 10.24, "positions_angstrom": {"Al": [[6.56, 8.47, 5.04], [2.51, 3.37, 5.36], [8.43, 5.37, 6.84], [7.66, 7.77, 2.03], [5.54, 9.55, 9.57], [1.85, 0.47, 6.68], [3.82, 6.19, 5.55], [4.98, 1.28, 5.12], [3.69, 7.5, 10.06], [1.11, 6.35, 6.05], [7.51, 3.74, 1.98], [1.04, 8.53, 8.3], [2.19, 2.92, 8.48], [5.86, 5.92, 2.9], [10.12, 4.39, 4.16], [9.43, 9.89, 1.99], [2.21, 3.03, 0.87], [5.63, 3.93, 5.95], [7.59, 5.78, 0.05], [5.79, 6.94, 7.49], [8.01, 1.24, 8.75]], "B": [[6.86, 3.64, 9.63], [3.19, 10.15, 3.92], [3.52, 9.79, 8.65]], "N": [[5.92, 4.12, 2.8], [7.63, 6.97, 7.72], [3.42, 0.09, 5.37], [6.1, 4.88, 9.47], [5.27, 1.29, 3.25], [4.76, 5.35, 7.02], [9.68, 7.94, 1.85], [9.85, 0.83, 3.31], [9.58, 2.02, 9.39], [7.6, 1.84, 1.96], [8.09, 3.97, 0.2], [3.96, 3.22, 8.69], [4.61, 0.43, 8.39], [4.23, 3.14, 4.75], [1.21, 4.13, 9.72], [2.75, 9.15, 7.6], [5.08, 7.85, 6.02], [1.52, 7.3, 9.83], [6.58, 2.33, 9.12], [8.33, 9.07, 5.36]], "O": [[9.17, 4.37, 8.06], [7.36, 5.97, 1.85], [7.83, 1.7, 4.78], [9.85, 5.36, 5.63], [3.47, 9.26, 9.93], [7.15, 4.71, 5.86], [0.63, 10.09, 5.64], [2.32, 0.72, 3.24], [8.84, 3.54, 3.32], [0.27, 7.69, 4.43], [4.25, 6.35, 3.76], [2.03, 1.7, 9.81], [2.32, 5.12, 5.33], [1.58, 5.73, 7.63], [6.19, 10.21, 5.51], [8.35, 0.96, 7.11], [9.56, 8.4, 9.23], [2.03, 2.3, 6.83], [9.43, 6.03, 10.19], [2.01, 7.39, 2.5], [0.23, 7.83, 6.84], [5.55, 2.26, 6.67], [4.4, 7.21, 1.44], [3.44, 5.74, 9.46], [6.61, 7.5, 3.54], [3.56, 3.16, 1.9], [0.91, 2.57, 1.86], [7.29, 9.69, 8.93], [3.78, 9.03, 3.35], [2.61, 7.52, 5.63], [1.06, 2.94, 4.36], [5.66, 10.22, 0.88], [0.26, 10.17, 0.66], [7.64, 9.57, 2.28], [0.79, 0.09, 8.31], [0.31, 5.53, 2.94], [5.16, 7.79, 8.96], [7.41, 7.65, 0.14]], "Si": [[0.55, 0.94, 9.7], [1.02, 1.7, 3.19], [7.79, 0.41, 5.76], [1.74, 5.69, 9.19], [3.62, 8.75, 6.15], [6.41, 0.65, 2.1], [5.13, 2.01, 8.27], [8.54, 1.89, 3.35], [4.61, 4.77, 8.66], [9.55, 3.73, 9.49], [4.72, 2.95, 3.04], [0.49, 7.1, 2.95], [7.94, 8.16, 8.88], [10.15, 7.42, 0.23], [3.58, 7.54, 2.79], [9.97, 8.78, 5.55]]}}, "density": {"method": "The volume that VASP's r²SCAN+rVV10 gave after the learned potential's quench.", "known_error": "It was 4% from the measured density (root mean square) in 45 oxide glasses and dense films.", "g_per_cm3": 3.0}, "thermal_conductivity": {"method": "Calculated by the harmonic theory of Allen and Feldman, in r²SCAN+rVV10 without spin, by our plane-wave PAW DFT code. That relaxed the cell's atoms again at its volume, to 0.003 eV/Å, and found its force constants by perturbation theory, at 500 eV and Γ. They were interpolated to 4×4×4 wavevectors, with the long-ranged forces of the Born charges. A mode's diffusivity sums its couplings to the others by the heat flux, and we gave that sum's delta function a Gaussian's standard deviation of 1.7 meV, which is four spacings of the lower half of the modes. The modes have Bose–Einstein statistics, and the structure is frozen at every temperature. Anharmonicity, the long free paths of sound waves, any electrons' heat and a film's interfaces are left out.", "known_error": "It usually reads low, and it failed its check on films. For about 55 bulk oxide glasses at room temperature, it gave a median 0.8 of the measured value, and 0.65 to 1.1 for eight in ten. About a quarter of those were measured as diffusivities, which we multiplied by our own heat capacities. For 19 oxide and nitride films the median was 0.8 too, but that range was 0.5 to 1.6, and it predicted the changes between one laboratory's films no better than assuming none. In–Zn and In–Ga–Zn oxides read 0.45 to 0.75, and no oxide of Hf or Zr could be checked. Other temperatures are nearly unchecked, and the cold values can be much lower still, as Si₃N₄'s was at 100 K.", "cautions": ["Some of these results are doubtful; see the notes after them."], "at_300_k_w_per_m_k": 1.33, "along_x_y_and_z_at_300_k_w_per_m_k": [1.32, 1.46, 1.2], "by_temperature_w_per_m_k": {"100 K": 0.522, "150 K": 0.818, "200 K": 1.04, "250 K": 1.2, "300 K": 1.33, "400 K": 1.48, "500 K": 1.58, "600 K": 1.64}, "notes_on_the_results": {"cautions": ["In this cell, halving or doubling the Gaussian changes the value at 100 K by 10%."]}}, "dielectric_response": {"method": "Perturbation theory in r²SCAN+rVV10 by our DFT code, on a shifted 2×2×2 mesh, with the ions' part from the harmonic modes at Γ. One soft mode can dominate that part in a cell.", "known_error": "These weren't themselves checked against measurements. In 356 oxide cells both constants were a median 2% above those of a method in VASP, whose static constant erred by about 25% against measured oxides. That one was 1.6 to 1.8 times too high for five of nine films with much La or Zr, and only 0.4 to 0.6 of the four highest measured constants, those of Nb₂O₅, SrTa₂O₆, LaLuO₃ and a bismuth borate.", "electronic_dielectric_constant": 3.19, "static_dielectric_constant": 7.94, "mean_born_charges_e": {"Al": 2.83, "B": 2.14, "N": -2.22, "O": -1.91, "Si": 3.2}}, "run_times": ["r²SCAN+rVV10 relaxation, perturbation theory with a field and Allen–Feldman sums in our DFT code (98 atoms): 308 s on 16 vCPUs (AMD EPYC)."]}